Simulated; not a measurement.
{"material": "amorphous SiO₂/largely crystalline HfO₂ with an oxide layer of 50% Ga and 50% Nb", "family": "dipole layers between amorphous silica and largely crystalline hafnia", "design": {"dopant": "Ga", "codopant": "Nb", "share": 50}, "added_cations_1e14_per_cm2": {"Ga": 3.63, "Nb": 3.63}, "method": "Learned potentials made this structure. NEP89 quenched the two films, and PET-MAD relaxed them, and then, with every mass set to 25 u, melted the middle of the stack at 5000 K, held it at 3200 K for 4.5 ps, cooled it to 1400 K in 9 ps and then to 100 K, and relaxed it. r²SCAN at 500 eV (PAW, Γ point, dipole correction) then relaxed it for up to 12 steps, towards 0.12 eV/Å. Atoms tagged 0 stayed where the potentials put them, and those tagged 2 moved as one body. The undoped stacks' and crystalline oxides' values were calculated beforehand in the DFT code, with the same PAW files. A threshold shift is the vacuum step of a blank, which is the same stack with a layer of HfO₂, less this stack's.", "check_against_measurements": "This method missed its check: for six elements, differences between mean shifts were 0.32 V off, where 0.25 was allowed and predicting no change gives 0.44. That supports a large change's direction, and not its size. The other quantities are unchecked. No measured shift was compared for Ga. No measured shift was compared for Nb.", "limits": "There is no silicon channel, gate metal or fixed charge, and the layer was put at the interface by hand. The potentials have no explicit long-range electrostatics. PET-MAD's energies favour large dipoles more than r²SCAN's do, so it probably exaggerates differences between layers. The slab's free faces can set its gap. The melt's height is fixed by an assumed volume for each oxide, which the added thickness mostly repeats.", "note": "This is one small glass. Its step scatters from glass to glass by 0.6 to 1.2 V, depending on the layer, so only the mean of many is a prediction. A state's shares are as the DFT code divides it among the atoms, and another division would give other shares.", "zero_of_the_shifts": "The blank only adds HfO₂ to HfO₂, which should shift nothing, yet its vacuum step lies 0.26 ± 0.05 V from that of the stack with no layer, for an unknown cause. So the zero of these shifts is unsure by about that much, and those from the blank were mostly more negative than the measured ones. This layer's mean shift is negative from the blank and positive from the stack with no layer, so the calculation doesn't show which way it moves a threshold.", "threshold_shift_of_all_cells_V": {"mean": -0.053, "standard_error": 0.07, "cells": 127, "mean_from_the_stack_with_no_layer": 0.209}, "r2SCAN": {"vacuum_step_hafnia_less_silica_eV": -2.33, "slab_gap_eV": 3.062, "highest_filled_state_shares": {"O": 0.95, "Si": 0.01, "Hf": 0.01, "Nb": 0.0, "Ga": 0.02}, "lowest_empty_state_shares": {"O": 0.31, "Si": 0.0, "Hf": 0.08, "Nb": 0.61, "Ga": 0.0}, "threshold_shift_V": 1.582, "largest_force_left_eV_per_angstrom": 0.095, "dopants": {"Ga": {"effective_coordination_number": 4.07, "oxygen_bond_angstrom": 1.857, "share_of_its_oxygens_on_Si": 0.38, "share_of_its_oxygens_on_Hf": 0.44}, "Nb": {"effective_coordination_number": 4.84, "oxygen_bond_angstrom": 1.948, "share_of_its_oxygens_on_Si": 0.0, "share_of_its_oxygens_on_Hf": 0.75}}, "Si_O_Si_bridges": 44, "oxygens_on_one_Si": 8, "O_O_bonds": 0}, "structure_from_the_learned_potentials": {"cell_angstrom": [10.5, 10.5, 29.0], "elements": "O Si Si O Si Si O O O O O O O O Si Si O Si O O Si O Si O O O O O O O O O Si Si Si Si O Si O O O O O O O O O Si Si Si O O Si O Si Si Si O O Si O Si O O O O O O O O Si O O O O Hf O Hf Hf O O Hf O O Hf O O O O O O O O O Hf O O O O Hf Hf O Hf Hf Hf O O Hf O Hf O O Hf Hf Hf O Hf O Hf Hf O Hf O O O O O O O O O O O O Hf O O Hf O O Hf Hf O O O O O Nb O Ga Ga O Nb O Nb O O O O O Ga O O Nb Ga O O O", "tags": "001111010100100111101010100001111000001110011111100001000101111000001001212112212111211222221112121212211222212222211212111111122121111222211212111111111111111111111111", "positions_angstrom": [[3.792, 8.636, 7.583], [7.759, 6.128, 5.85], [9.906, 1.135, 9.364], [5.596, 9.401, 12.191], [0.067, 8.677, 8.856], [2.066, 9.421, 10.934], [2.529, 9.743, 5.654], [4.026, 5.273, 9.775], [0.84, 8.974, 7.457], [9.639, 7.354, 8.909], [9.82, 1.981, 7.985], [0.315, 0.647, 5.965], [5.974, 6.68, 18.0], [5.934, 2.507, 5.559], [5.158, 8.145, 8.324], [5.885, 0.447, 11.763], [7.928, 3.487, 11.796], [3.169, 1.186, 9.042], [4.656, 1.434, 12.109], [5.305, 6.587, 7.942], [1.006, 6.108, 14.429], [7.894, 6.068, 7.461], [4.873, 5.333, 11.166], [7.062, 10.428, 5.513], [6.54, 3.037, 9.589], [6.581, 5.103, 5.401], [7.075, 1.338, 7.711], [5.059, 8.904, 5.276], [7.426, 7.683, 5.441], [5.061, 8.317, 9.906], [9.89, 9.767, 14.53], [6.166, 0.507, 10.164], [7.435, 4.148, 10.376], [0.003, 4.905, 5.988], [1.467, 10.311, 6.738], [2.9, 5.617, 5.783], [6.392, 8.9, 7.581], [5.436, 4.038, 5.867], [4.376, 4.031, 11.975], [6.44, 5.337, 10.762], [0.717, 1.543, 10.19], [0.161, 3.307, 5.835], [8.515, 2.015, 5.662], [4.778, 6.721, 11.99], [1.055, 10.09, 12.059], [1.191, 8.465, 9.995], [3.266, 2.475, 10.057], [8.392, 1.932, 11.897], [6.097, 1.591, 8.958], [7.073, 1.446, 6.093], [10.377, 5.223, 7.587], [4.625, 1.343, 8.291], [3.629, 8.592, 5.947], [8.694, 4.834, 9.605], [6.535, 8.962, 5.942], [9.963, 1.967, 6.365], [4.356, 5.309, 8.206], [2.257, 2.519, 12.516], [9.2, 5.596, 5.267], [3.613, 2.619, 11.664], [2.986, 10.434, 10.067], [4.679, 8.253, 11.485], [9.724, 10.036, 9.119], [1.372, 5.433, 5.315], [4.016, 4.548, 5.196], [2.956, 5.472, 7.408], [5.168, 4.098, 7.482], [2.117, 0.875, 7.812], [9.748, 2.03, 12.847], [3.246, 7.139, 5.375], [9.157, 5.873, 8.44], [1.618, 8.837, 15.804], [4.321, 7.474, 23.804], [9.296, 1.18, 17.962], [0.824, 10.289, 23.76], [5.862, 0.126, 19.711], [4.18, 1.208, 19.56], [0.823, 3.669, 22.27], [4.324, 8.92, 22.282], [4.486, 4.249, 16.604], [6.075, 5.084, 21.788], [2.638, 5.113, 19.702], [2.686, 9.349, 18.03], [2.858, 1.608, 17.141], [4.322, 3.668, 22.272], [0.923, 7.421, 13.482], [8.028, 6.668, 16.512], [6.075, 10.334, 21.798], [0.822, 5.034, 23.745], [7.821, 10.288, 23.759], [7.825, 5.035, 23.745], [2.573, 5.082, 21.789], [7.812, 3.867, 20.152], [4.248, 9.18, 20.211], [2.493, 10.466, 19.693], [7.82, 2.23, 23.8], [5.504, 6.168, 15.137], [7.82, 7.475, 23.803], [2.273, 3.683, 18.227], [6.072, 6.33, 23.375], [8.19, 7.77, 18.216], [4.321, 2.228, 23.803], [0.823, 8.922, 22.285], [9.472, 3.431, 14.576], [7.874, 2.546, 18.519], [2.574, 2.554, 21.987], [9.573, 7.808, 21.993], [7.823, 8.921, 22.284], [9.572, 10.334, 21.803], [6.124, 5.346, 19.615], [6.072, 7.807, 21.992], [2.572, 10.335, 21.8], [9.572, 6.329, 23.375], [9.571, 1.087, 23.384], [2.572, 6.33, 23.375], [0.797, 9.307, 20.192], [9.538, 5.119, 19.666], [0.823, 2.23, 23.799], [9.629, 10.371, 19.584], [6.072, 1.083, 23.382], [9.685, 3.599, 18.331], [1.105, 7.639, 17.42], [9.953, 6.696, 18.498], [7.243, 0.979, 12.522], [0.828, 4.361, 20.253], [6.084, 1.48, 17.761], [7.666, 1.152, 19.918], [9.572, 2.555, 21.989], [4.327, 10.286, 23.756], [0.62, 6.41, 16.004], [4.324, 5.034, 23.745], [4.441, 3.873, 19.812], [7.842, 6.404, 19.752], [10.43, 4.979, 13.91], [4.207, 7.787, 18.494], [9.573, 5.082, 21.787], [6.071, 2.555, 21.988], [7.821, 3.67, 22.27], [2.573, 7.808, 21.992], [0.323, 3.196, 16.014], [4.271, 2.839, 17.965], [2.572, 1.085, 23.382], [8.012, 9.104, 19.91], [0.823, 7.475, 23.804], [6.635, 4.138, 17.951], [5.709, 9.284, 18.211], [8.664, 1.616, 15.419], [6.701, 5.414, 16.279], [4.521, 10.275, 15.766], [1.017, 9.17, 13.864], [0.902, 1.48, 12.015], [0.734, 0.696, 16.574], [0.825, 2.397, 17.619], [2.498, 5.463, 14.415], [2.639, 10.451, 15.989], [0.949, 1.269, 19.331], [4.387, 6.379, 19.944], [2.085, 6.856, 19.037], [8.697, 1.485, 10.387], [2.178, 0.212, 14.262], [6.033, 10.346, 16.698], [7.686, 9.616, 16.532], [9.862, 9.101, 17.827], [9.342, 0.058, 16.069], [3.749, 5.706, 15.646], [7.773, 4.226, 15.265], [3.313, 7.002, 16.884], [3.129, 8.584, 11.791]]}, "structure_after_r2SCAN": {"cell_angstrom": [10.5, 10.5, 29.0], "elements": "O Si Si O Si Si O O O O O O O O Si Si O Si O O Si O Si O O O O O O O O O Si Si Si Si O Si O O O O O O O O O Si Si Si O O Si O Si Si Si O O Si O Si O O O O O O O O Si O O O O Hf O Hf Hf O O Hf O O Hf O O O O O O O O O Hf O O O O Hf Hf O Hf Hf Hf O O Hf O Hf O O Hf Hf Hf O Hf O Hf Hf O Hf O O O O O O O O O O O O Hf O O Hf O O Hf Hf O O O O O Nb O Ga Ga O Nb O Nb O O O O O Ga O O Nb Ga O O O", "tags": "001111010100100111101010100001111000001110011111100001000101111000001001212112212111211222221112121212211222212222211212111111122121111222211212111111111111111111111111", "positions_angstrom": [[3.792, 8.636, 7.583], [7.759, 6.128, 5.85], [9.909, 1.122, 9.348], [5.628, 9.396, 12.18], [0.075, 8.668, 8.855], [2.098, 9.412, 10.903], [2.529, 9.743, 5.654], [4.032, 5.274, 9.778], [0.84, 8.974, 7.457], [9.641, 7.351, 8.915], [9.82, 1.981, 7.985], [0.315, 0.647, 5.965], [6.205, 6.693, 17.854], [5.934, 2.507, 5.559], [5.158, 8.145, 8.324], [5.906, 0.442, 11.746], [7.944, 3.485, 11.784], [3.172, 1.184, 9.031], [4.676, 1.428, 12.098], [5.305, 6.587, 7.942], [1.216, 6.076, 14.341], [7.894, 6.068, 7.461], [4.88, 5.33, 11.166], [7.062, 10.428, 5.513], [6.529, 3.038, 9.597], [6.581, 5.103, 5.401], [7.075, 1.338, 7.711], [5.059, 8.904, 5.276], [7.426, 7.683, 5.441], [5.068, 8.312, 9.905], [10.161, 9.819, 14.452], [6.18, 0.503, 10.15], [7.436, 4.152, 10.371], [0.003, 4.905, 5.988], [1.467, 10.311, 6.738], [2.9, 5.617, 5.783], [6.392, 8.9, 7.581], [5.436, 4.038, 5.867], [4.396, 4.019, 11.971], [6.446, 5.337, 10.769], [0.734, 1.52, 10.152], [0.161, 3.307, 5.835], [8.515, 2.015, 5.662], [4.785, 6.719, 11.992], [1.107, 10.088, 12.035], [1.211, 8.452, 9.982], [3.267, 2.466, 10.057], [8.411, 1.934, 11.87], [6.096, 1.595, 8.952], [7.073, 1.446, 6.093], [10.377, 5.223, 7.587], [4.625, 1.343, 8.291], [3.629, 8.592, 5.947], [8.693, 4.829, 9.6], [6.535, 8.962, 5.942], [9.963, 1.967, 6.365], [4.356, 5.309, 8.206], [2.268, 2.507, 12.505], [9.2, 5.596, 5.267], [3.631, 2.612, 11.659], [3.018, 10.417, 10.039], [4.703, 8.249, 11.482], [9.727, 10.023, 9.124], [1.372, 5.433, 5.315], [4.016, 4.548, 5.196], [2.956, 5.472, 7.408], [5.168, 4.098, 7.482], [2.117, 0.875, 7.812], [9.791, 2.032, 12.789], [3.246, 7.139, 5.375], [9.157, 5.873, 8.44], [1.898, 8.837, 15.676], [4.628, 7.548, 23.661], [9.632, 1.221, 17.856], [1.13, 10.362, 23.616], [6.184, 0.166, 19.56], [4.485, 1.253, 19.393], [1.13, 3.742, 22.126], [4.63, 8.994, 22.139], [4.816, 4.315, 16.477], [6.382, 5.157, 21.644], [2.942, 5.166, 19.563], [2.992, 9.396, 17.877], [3.158, 1.671, 16.966], [4.629, 3.742, 22.128], [1.074, 7.389, 13.408], [8.271, 6.664, 16.412], [6.382, 10.407, 21.654], [1.129, 5.108, 23.601], [8.127, 10.362, 23.616], [8.132, 5.109, 23.601], [2.88, 5.156, 21.645], [8.123, 3.923, 20.006], [4.543, 9.234, 20.072], [2.803, 10.51, 19.55], [8.127, 2.304, 23.657], [5.743, 6.194, 14.971], [8.127, 7.549, 23.66], [2.601, 3.728, 18.086], [6.378, 6.404, 23.231], [8.486, 7.811, 18.055], [4.627, 2.302, 23.659], [1.13, 8.996, 22.141], [9.66, 3.419, 14.49], [8.191, 2.598, 18.368], [2.88, 2.627, 21.844], [9.88, 7.881, 21.85], [8.129, 8.995, 22.14], [9.878, 10.408, 21.66], [6.419, 5.388, 19.476], [6.378, 7.881, 21.848], [2.879, 10.408, 21.657], [9.878, 6.403, 23.231], [9.878, 1.16, 23.24], [2.879, 6.404, 23.231], [1.108, 9.363, 20.054], [9.842, 5.17, 19.521], [1.129, 2.304, 23.656], [9.94, 10.414, 19.452], [6.379, 1.157, 23.238], [9.998, 3.644, 18.205], [1.408, 7.654, 17.295], [10.255, 6.759, 18.38], [7.269, 0.978, 12.501], [1.135, 4.417, 20.112], [6.396, 1.503, 17.619], [7.965, 1.22, 19.773], [9.878, 2.629, 21.846], [4.633, 10.36, 23.613], [0.881, 6.397, 15.923], [4.63, 5.108, 23.602], [4.74, 3.917, 19.684], [8.125, 6.451, 19.582], [10.631, 4.951, 13.835], [4.492, 7.813, 18.371], [9.88, 5.156, 21.644], [6.377, 2.628, 21.845], [8.128, 3.743, 22.127], [2.88, 7.882, 21.849], [0.584, 3.201, 15.892], [4.573, 2.875, 17.835], [2.879, 1.159, 23.239], [8.293, 9.173, 19.771], [1.129, 7.548, 23.66], [6.903, 4.154, 17.831], [5.993, 9.308, 18.083], [8.889, 1.638, 15.415], [6.902, 5.432, 16.153], [4.832, 10.311, 15.653], [1.261, 9.131, 13.798], [0.935, 1.462, 11.956], [1.052, 0.709, 16.436], [1.155, 2.427, 17.465], [2.717, 5.447, 14.307], [2.952, 10.458, 15.862], [1.271, 1.315, 19.195], [4.683, 6.424, 19.833], [2.386, 6.919, 18.942], [8.703, 1.49, 10.364], [2.518, 0.128, 14.126], [6.344, 10.374, 16.581], [7.991, 9.612, 16.484], [10.171, 9.158, 17.698], [9.637, 0.073, 16.009], [3.994, 5.728, 15.502], [7.99, 4.224, 15.177], [3.566, 6.992, 16.78], [3.156, 8.594, 11.786]]}, "run_times": ["melt and quench of 2 cells with the learned potential PET-MAD, 64 runs (168 atoms): 3,096 to 5,842 s each on 4 vCPUs (AMD EPYC, Intel Xeon).", "r²SCAN relaxation, 127 runs (168 atoms): 116 to 860 s each on 16 vCPUs (AMD EPYC, Intel Xeon).", "HSE06 single point, 4 runs (168 atoms): 423 to 811 s each on 16 vCPUs (AMD EPYC, Intel Xeon)."]}